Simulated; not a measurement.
{"formula": "Hf3Ni2Ir", "space_group": "Cmmm", "property": "Mössbauer parameters", "of": {"nucleus": "193Ir"}, "method": {"name": "r²SCAN", "program": "dft", "known_error": "These runs use's own PAW data, which differ from the ground state's."}, "notes": ["Spin–orbit coupling is left out, which can move the gradients at and beside Hf and Ir. In our tests it moved some heavy elements' by next to nothing, and Bi's in Bi₂Se₃ by over half.", "Where the asymmetry is near 1, the signs and Vzz's axis say little."], "structure": {"cell": {"a": 4.492, "b": 13.811, "c": 3.166}, "sites": [["Hf", "2a", 0, 0, 0], ["Hf", "4i", 0, 0.3275, 0], ["Ni", "4j", 0, 0.1522, 0.5], ["Ir", "2c", 0.5, 0, 0.5]], "relaxed_in": "r²SCAN", "starting_structure": "a calculated one from the Alexandria database"}, "values": {"sites": {"Ir": {"isomer_shift_mm_per_s": 1.64, "quadrupole_splitting_mm_per_s": -2.85, "Vzz_1e21_V_per_m2": -16.6, "asymmetry": 0.86, "Vzz_axis": "along b"}}}, "ground_state": {"method": "r²SCAN", "program": "dft", "energy_above_hull_meV_per_atom": 76, "magnetic_order": "none"}, "notes_on_the_results": {"notes": ["The parameters are for atoms at rest. Velocities are for the γ ray of 73 keV. The splitting has the sign of eQVzz, for the ground level's tabulated quadrupole moment Q of +751 mb (Stone, IAEA, INDC(NDS)-0833, 2021).", "By Löwdin's projections in the DFT code, Ir's d orbitals hold 7.95 electrons, and dxy + dx²−y² − (dxz + dyz)/2 − dz² is +0.01, with z along the axis of Vzz. These counts move charge from anions to cations, so they compare only between sites with like neighbours, and to about 0.03 electron. A positive imbalance makes Vzz more positive, but uneven p orbitals, which aren't counted, often outweigh it.", "The isomer shift is against Ir metal, from the density at the nucleus by a straight line that is fitted to the measured shifts of 7 sites. So few sites make the known error itself unsure, and five of them are complex ions, which we calculated in salts of our own choice."]}, "run_times": {"this_property": ["r²SCAN single point with electric field gradients (6 atoms, 3,888 k-points): 3.9 min on 4 vCPUs (Intel Xeon).", "r²SCAN single point with electric field gradients on a coarser k-mesh as a check (6 atoms, 1,920 k-points): 90 s on 4 vCPUs (Intel Xeon).", "r²SCAN single point (6 atoms, 936 k-points): 33 s on 4 vCPUs (AMD EPYC).", "Together these used 24 vCPU-minutes."]}}